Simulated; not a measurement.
{"formula": "La2MnFe2", "space_group": "C2/m", "property": "electric field gradients and quadrupole couplings", "method": {"name": "r²SCAN", "program": "dft", "known_error": "In our tests on 74 crystals, none a known magnet or with a U, 83 quadrupole couplings lay typically 10% from the measured ones, but small ones can be far off, and in four salts with nearly degenerate d orbitals Fe's Mössbauer splittings were mostly 1.6 to 3 times too large."}, "notes": ["The gradients are for atoms at rest. Vzz is the tensor's principal value of largest size. A coupling is the size of eQVzz/h, for the isotope's tabulated quadrupole moment Q (Stone, IAEA, INDC(NDS)-0833, 2021).", "The gradients are those of the magnetic state, whose order, uneven filling of the orbitals or slight distortion can give a site a gradient or an asymmetry that the structure's symmetry forbids. Where it makes a site's atoms differ, the largest is given. An NQR line leaves out the hyperfine field of that order, which would split it.", "The remaining notes are on the crystal's structure and ground state.", "r²SCAN puts the magnetic metals Cr, Fe and Co too low in energy beside many of their compounds, so one that has been made can seem unstable, most of all where that element is among its competing phases.", "r²SCAN can give a metal moments that are too large, or that the real one lacks, and can choose the wrong order."], "caution": "Some of these results are doubtful; see the notes after them.", "values": {"sites": {"La": {"Vzz_1e21_V_per_m2": 11.6, "asymmetry": 0.33, "isotope": "139La", "quadrupole_coupling_size_MHz": 58.0, "highest_NQR_line_MHz": 12.3}, "Mn": {"Vzz_1e21_V_per_m2": -8.93, "asymmetry": 0.62, "Vzz_axis": "along b", "isotope": "55Mn", "quadrupole_coupling_size_MHz": 71.2, "highest_NQR_line_MHz": 20.1}, "Fe": {"Vzz_1e21_V_per_m2": 4.5, "asymmetry": 0.13}}}, "structure": {"cell": {"a": 10.197, "b": 4.638, "c": 5.279, "beta": 116.21}, "sites": [["La", "4i", 0.1973, 0, 0.6947], ["Mn", "2a", 0, 0, 0], ["Fe", "4i", 0.4964, 0, 0.2281]], "relaxed_in": "r²SCAN", "starting_structure": "a guess, made by putting other elements into a known structure and scaling its cell"}, "ground_state": {"method": "r²SCAN", "program": "dft", "energy_above_hull_meV_per_atom": 211, "magnetic_order": "antiferromagnetic"}, "notes_on_the_results": {"notes": ["By Löwdin's projections, Mn's d orbitals hold 5.59 electrons, and dxy + dx²−y² − (dxz + dyz)/2 − dz² is −0.15, with z along the axis of Vzz. These counts move charge from anions to cations, so they compare only between sites with like neighbours, and to about 0.03 electron. A positive imbalance makes Vzz more positive, but uneven p orbitals, which aren't counted, often outweigh it.", "At La and Fe, a coarser mesh of k-points may change the gradient by up to a quarter, or by 0.04 × 10²¹ V/m² where it is small.", "The remaining notes are on the crystal's structure and ground state.", "The crystal's relaxation began in space group Immm with 5 atoms in the primitive cell, and didn't keep that symmetry.", "Against the structure on which the magnetic orders were first compared, the lowest one's relaxation strains the crystal by up to 4.8% and shifts atoms by up to 0.05 Å."]}, "run_times": {"this_property": ["r²SCAN single point with electric field gradients, 2 runs (10 atoms, spin-polarised): 1.7 min (980 k-points) and 3.2 min (1,920 k-points) on 16 vCPUs (AMD EPYC).", "r²SCAN single point (10 atoms, 480 k-points, spin-polarised): 97 s on 16 vCPUs (AMD EPYC).", "Together these used 1.7 vCPU-hours."]}}